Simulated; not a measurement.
{"series": "The residual resistivity of ZrAl (CrB type) with defects, about 6 for each 100 of all the crystal's sites", "what_changes": "the defect", "about": "These values are gathered from the members' own records, and the series may have further members that aren't given here. A pair of members is compared in the methods that have both. The methods disagree on it if two put it in opposite orders, each by more than any stated margin, and it's otherwise too close to tell if one is within that margin. Signs are counted likewise. A percentage is null where the mean size is within the margin. Agreement between methods doesn't show that they're right.", "quantities": [{"quantity": "the residual resistivity, in µΩ·cm", "methods_and_checks": ["The Kubo–Greenwood formula on plane-wave DFT in VASP, with our own extrapolation from an added scattering rate η to none, in three random supercells of about 200 sites, with their atoms at rest after relaxations by a learned potential and then PBEsol. The cells' scatter leaves a value unsure by several per cent or more, in all the methods alike, so close members' order is unsure. We didn't calculate whether a crystal would hold so much disorder. We compared about 680 of our results with about 3 defects for each 100 sites, in PBEsol, with the dilute limit by another method and program, which they needn't match exactly. In hosts with ample carriers, about 530 defects with no spin gave a median of 0.99 times that limit, with four fifths between 0.78 and 1.22 times, and all between 0.3 and 2.5. Another 70 weak scatterers, whose limit is under 5 µΩ·cm, gave 0.8 to 2.3 times, and 34 that were run with spin 0.2 to 1.9. In semimetals and other hosts with few carriers, 46 gave 0.1 to 3.3 times. That leaves out the cases that we call unresolved and ten whose guests lay in another place, and no larger amount was compared. The functionals share these errors, so their spread is no bound on them. This method narrowly passed its lab check on crystals. r²SCAN (or PBEsol, for three with moments) was off by a factor of 1.32 on average, where our limit for passing is 1.35, against the measured residual resistivities of 21 crystals with 2 to 26% of vacancies or solutes. It gave 0.6 to 1.3 times the measured value, but 3.5 times for one nitride whose perfect crystal is unstable. It put in the right order all ten pairs that differ only in amount, and whose measured values differ by over 20%. None had interstitials or exchanged atoms, and none was of NiAl, TiN, Ru, Mo, Rh or Ir."], "members": [{"member": "Al on sites of Zr", "r²SCAN": 139.0, "PBEsol": 140.0, "LDA": 140.0}, {"member": "Zr on sites of Al", "r²SCAN": 135.0, "PBEsol": 132.0, "LDA": 131.0}, {"member": "vacancies on sites of Al", "note": "Its moments began parallel, and its electrons' spins never flip. Unaligned moments or spin–orbit coupling could raise the value. r²SCAN tends to overestimate metals' moments. It rests on only 2 of the three cells.", "PBEsol": 125.0, "r²SCAN": 129.0, "LDA": 124.0}, {"member": "vacancies on sites of Zr", "note": "These vacancies began as plain ones. In our other runs a lone one on some or all of those sites is only metastable, as it's lower once an atom of the other element has moved into it. We didn't calculate that form's resistivity. In the relaxation up to 10 of a cell's atoms on sites moved by over 0.6 Å, so many of its defects may have changed their form, and the name says only how they began.", "r²SCAN": 163.0, "PBEsol": 158.0, "LDA": 156.0}], "agreement": {"margin": 2.0, "all methods": {"on_each_member's_sign": {"agree": 4, "disagree": 0}, "on_each_pair's_order": {"agree": 6, "disagree": 0}}, "PBEsol against r²SCAN": {"on_each_member's_sign": {"agree": 4, "disagree": 0}, "on_each_pair's_order": {"agree": 6, "disagree": 0}, "mean_difference": -2.75, "mean_absolute_difference_as_percent_of_the_mean_size": 2.3, "mean_absolute_difference_in_changes_between_members_as_percent_of_their_mean_size": 17.9}, "LDA against r²SCAN": {"on_each_member's_sign": {"agree": 4, "disagree": 0}, "on_each_pair's_order": {"agree": 6, "disagree": 0}, "mean_difference": -3.75, "mean_absolute_difference_as_percent_of_the_mean_size": 3.0, "mean_absolute_difference_in_changes_between_members_as_percent_of_their_mean_size": 23.6}}}]}